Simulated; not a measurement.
{"formula": "CaRhGa2", "space_group": "Pnma", "property": "orbital make-up of the electronic states", "method": {"name": "r²SCAN, with Löwdin's projections of the states", "program": "our DFT code", "known_error": "In our tests on 61 crystals, our DFT code and VASP agreed within 0.05 eV on a centre and 1 point on a share nine times in ten, but another choice of orbitals often changes a share by 10 to 60% of itself, and typically moves a centre by 0.1 eV, or by 0.3 for an early metal's d and 0.7 for a metal's p."}, "notes": ["Our DFT code projects the states on free atoms' orbitals, made orthogonal by Löwdin's method, and our own script averages over energy, so counts and shares are approximate.", "A shell's centre is the mean energy of the middle 80% of its filled states, over all its element's atoms, and its marks are the means around their 10% and 90% points. Its count includes its share of the bonds, so a formally empty shell has one too.", "Energies are from the Fermi level, and states are counted down to −12 eV, or −17 for Ga 4s and Ga 4p. A shell may have gaps between its marks, so its centre is a mean and needn't be a level. Weight in a distant band can pull a mark far out, and the centre too.", "Densities of states are of both spins, and are converged to about 5%, except beside narrow peaks and in dips. Those at the Fermi level are averaged over about 0.1 eV, so beside a steep edge they take in its tail.", "The rest of the states lies in shells that aren't named, such as most elements' outer s, or in no orbital, as between the atoms. Most metals' empty p shells aren't projected on, so their neighbours' counts and shares take in part of that weight.", "The empty d shell of Ca is projected on for the shares, and not for the counts.", "The d shell of Ca is wide enough to take in part of the neighbours' states, so its weight at the Fermi level can be too high."], "values": {"filled_shells": {"Rh 4d": {"electrons_per_atom": 8.5, "centre_eV": -2.72, "lower_mark_eV": -4.5, "upper_mark_eV": -1.4}, "Ga 4s": {"electrons_per_atom": 1.2, "centre_eV": -6.86, "lower_mark_eV": -9.1, "upper_mark_eV": -2.9}, "Ga 4p": {"electrons_per_atom": 2.4, "centre_eV": -3.03, "lower_mark_eV": -7.0, "upper_mark_eV": -0.6}}, "states_at_the_fermi_level_per_eV_per_atom": 0.31, "mean_states_per_eV_per_atom_in_ranges_from_the_fermi_level": {"−1.5 to 0 eV": 0.45, "−0.3 to 0 eV": 0.35, "0 to 0.3 eV": 0.3, "0 to 1.5 eV": 0.42}, "shares_at_the_fermi_level_percent": {"Ga 4p": 44, "Rh 4d": 30, "Ca 3d": 17, "Ga 4s": 3, "the rest": 5}, "states_at_the_fermi_level_per_eV_per_atom_of_its_element": {"Ca 3d": 0.21, "Rh 4d": 0.37, "Ga 4s": 0.021, "Ga 4p": 0.27}}, "structure": {"cell": {"a": 7.454, "b": 6.837, "c": 5.877}, "sites": [["Ca", "4c", 0.036, 0.25, 0.1108], ["Rh", "4c", 0.3631, 0.25, 0.8486], ["Ga", "8d", 0.1585, 0.0566, 0.5885]], "relaxed_in": "r²SCAN", "starting_structure": "a calculated one from the Open Quantum Materials Database"}, "ground_state": {"method": "r²SCAN", "program": "our DFT code", "energy_above_hull_meV_per_atom": 0, "magnetic_order": "none"}, "notes_on_the_results": {"notes": ["Within 1.5 eV of the Fermi level the density of states, per eV and atom and averaged over about 0.1 eV, is highest (0.56) at −1.05 eV. Within 1.5 eV of the Fermi level it is lowest (0.29) at +0.25 eV."]}, "run_times": {"this_property": ["Our DFT code, r²SCAN single point with density of states, 2 runs (16 atoms, 150 k-points, 990-point k-mesh for the density of states): 45 to 53 s each on 16 vCPUs (AMD EPYC).", "Of these, the runs added for the analysis of the shells (methods run: r²SCAN) used 12 vCPU-minutes.", "Of these, the runs added for the analysis of the Fermi level (methods run: r²SCAN) used 14 vCPU-minutes.", "A calculation may also rest on runs that weren't added for it."]}}